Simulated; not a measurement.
{"material": "amorphous SiO₂/largely crystalline HfO₂ with an oxide layer of 75% Ti and 25% Lu", "family": "dipole layers between amorphous silica and largely crystalline hafnia", "design": {"dopant": "Ti", "codopant": "Lu", "share": 25}, "added_cations_1e14_per_cm2": {"Lu": 1.81, "Ti": 5.44}, "method": "Learned potentials made this structure. NEP89 quenched the two films, and PET-MAD relaxed them, and then, with every mass set to 25 u, melted the middle of the stack at 5000 K, held it at 3200 K for 4.5 ps, cooled it to 1400 K in 9 ps and then to 100 K, and relaxed it. r²SCAN at 500 eV (PAW, Γ point, dipole correction) then relaxed it for up to 12 steps, towards 0.12 eV/Å. Atoms tagged 0 stayed where the potentials put them, and those tagged 2 moved as one body. The undoped stacks' and crystalline oxides' values were calculated beforehand in the DFT code, with the same PAW files. A threshold shift is the vacuum step of a blank, which is the same stack with a layer of HfO₂, less this stack's.", "check_against_measurements": "This method missed its check: for six elements, differences between mean shifts were 0.32 V off, where 0.25 was allowed and predicting no change gives 0.44. That supports a large change's direction, and not its size. The other quantities are unchecked. No measured shift was compared for Lu. Measured with Ti alone, in other stacks: about +0.25 V for 1 nm of its oxide (Maeng et al., Applied Physics Letters 96, 082905, 2010).", "limits": "There is no silicon channel, gate metal or fixed charge, and the layer was put at the interface by hand. The potentials have no explicit long-range electrostatics. PET-MAD's energies favour large dipoles more than r²SCAN's do, so it probably exaggerates differences between layers. The slab's free faces can set its gap. The melt's height is fixed by an assumed volume for each oxide, which the added thickness mostly repeats.", "note": "This is one small glass. Its step scatters from glass to glass by 0.6 to 1.2 V, depending on the layer, so only the mean of many is a prediction. A state's shares are as the DFT code divides it among the atoms, and another division would give other shares.", "zero_of_the_shifts": "The blank only adds HfO₂ to HfO₂, which should shift nothing, yet its vacuum step lies 0.26 ± 0.05 V from that of the stack with no layer, for an unknown cause. So the zero of these shifts is unsure by about that much, and those from the blank were mostly more negative than the measured ones. This layer's mean shift is negative from the blank and positive from the stack with no layer, so the calculation doesn't show which way it moves a threshold.", "threshold_shift_of_all_cells_V": {"mean": -0.099, "standard_error": 0.064, "cells": 126, "mean_from_the_stack_with_no_layer": 0.167}, "r2SCAN": {"vacuum_step_hafnia_less_silica_eV": -2.256, "slab_gap_eV": 2.915, "highest_filled_state_shares": {"Si": 0.04, "O": 0.96, "Hf": 0.0, "Ti": 0.0, "Lu": 0.0}, "lowest_empty_state_shares": {"Si": 0.0, "O": 0.24, "Hf": 0.04, "Ti": 0.72, "Lu": 0.0}, "threshold_shift_V": 1.405, "largest_force_left_eV_per_angstrom": 0.12, "dopants": {"Lu": {"effective_coordination_number": 5.67, "oxygen_bond_angstrom": 2.193, "share_of_its_oxygens_on_Si": 0.25, "share_of_its_oxygens_on_Hf": 0.83}, "Ti": {"effective_coordination_number": 4.65, "oxygen_bond_angstrom": 1.888, "share_of_its_oxygens_on_Si": 0.26, "share_of_its_oxygens_on_Hf": 0.61}}, "Si_O_Si_bridges": 42, "oxygens_on_one_Si": 12, "O_O_bonds": 0}, "structure_from_the_learned_potentials": {"cell_angstrom": [10.5, 10.5, 29.0], "elements": "Si O Si O O O O O O Si O O O O Si Si O Si O Si O O O O Si O Si Si O O Si O O Si Si Si O O O Si O Si O O O Si Si Si Si O O O O O O O O O O O Si Si O O Si O O Si O O O O O O O Hf Hf O O Hf O O O Hf O O Hf O Hf O O Hf O Hf O O Hf Hf O O Hf O O Hf O O O O Hf Hf Hf O O O O O Hf O Hf O O O O O O O O Hf Hf O O O Hf Hf Hf O O O O O O Hf Hf O Ti Ti O O O Lu O Ti Ti Lu O O O Ti O O O O O O Ti O O", "tags": "00010100001101010001111001111001111101100101001000011001000111011110001111212111112121212121211111221211212122221112212222211211122122121222122211111111111111111111111", "positions_angstrom": [[9.522, 5.212, 6.525], [1.116, 10.161, 7.735], [8.882, 2.516, 6.518], [0.827, 8.57, 10.072], [2.77, 6.05, 5.692], [1.831, 8.898, 14.593], [8.828, 3.955, 5.741], [6.67, 3.954, 9.091], [2.35, 8.626, 5.81], [1.227, 9.735, 6.145], [8.196, 6.364, 12.702], [6.391, 5.996, 14.35], [7.623, 1.512, 6.251], [4.439, 8.287, 10.19], [9.323, 7.994, 6.464], [3.229, 4.448, 9.297], [2.025, 3.406, 5.43], [4.542, 7.228, 8.975], [2.175, 1.933, 7.48], [0.901, 10.033, 10.756], [7.168, 10.425, 10.606], [0.63, 2.056, 9.288], [1.31, 10.177, 12.284], [5.944, 7.46, 8.157], [6.15, 8.318, 6.777], [3.432, 8.029, 12.682], [6.938, 7.166, 13.331], [9.989, 7.773, 9.61], [2.197, 0.23, 9.977], [8.635, 5.38, 7.892], [1.447, 2.0, 6.023], [4.993, 10.146, 11.973], [5.985, 2.075, 11.081], [4.67, 8.563, 11.766], [10.175, 2.657, 13.26], [0.401, 3.328, 10.254], [1.71, 0.561, 5.302], [4.185, 3.165, 9.605], [7.308, 4.232, 19.044], [3.375, 7.465, 6.26], [9.518, 6.581, 5.682], [6.311, 0.607, 11.772], [7.717, 8.217, 6.357], [4.15, 5.769, 9.636], [3.365, 7.484, 7.886], [2.111, 4.739, 6.406], [9.63, 7.11, 12.367], [8.258, 4.146, 8.867], [6.875, 0.624, 7.417], [3.033, 4.495, 7.701], [9.944, 7.774, 7.97], [5.436, 3.003, 17.728], [0.362, 2.792, 11.801], [5.924, 9.937, 6.869], [8.842, 2.826, 8.116], [9.879, 0.135, 10.419], [4.935, 7.755, 5.805], [0.576, 4.932, 6.904], [10.242, 9.147, 5.776], [9.976, 6.666, 10.818], [8.471, 10.07, 9.796], [5.718, 2.652, 9.568], [5.98, 1.523, 8.409], [8.564, 8.473, 9.899], [3.015, 7.842, 14.255], [9.427, 4.087, 10.062], [5.954, 7.641, 12.173], [1.67, 0.915, 8.633], [10.326, 1.927, 6.146], [8.086, 10.448, 8.262], [1.764, 4.287, 10.036], [0.194, 6.364, 13.339], [1.25, 5.066, 16.575], [9.407, 8.668, 12.813], [1.439, 4.756, 23.693], [8.576, 10.039, 14.159], [8.444, 6.201, 22.163], [3.248, 3.506, 15.875], [7.726, 0.834, 15.76], [10.105, 7.725, 19.618], [10.061, 0.851, 18.085], [8.585, 8.987, 19.126], [6.687, 2.366, 21.687], [10.274, 2.256, 19.528], [1.432, 2.313, 23.63], [6.993, 6.467, 17.853], [3.187, 3.609, 23.269], [1.366, 6.346, 20.039], [6.689, 3.616, 23.274], [2.947, 6.053, 18.093], [4.942, 10.007, 23.69], [3.302, 2.47, 19.605], [10.186, 7.608, 21.672], [3.217, 7.745, 19.404], [8.442, 1.61, 20.075], [10.166, 6.487, 18.047], [8.417, 10.292, 17.427], [4.939, 10.362, 18.203], [6.692, 10.336, 21.876], [8.444, 10.013, 23.687], [7.556, 4.293, 14.55], [3.192, 5.08, 21.878], [3.241, 1.245, 17.991], [6.791, 7.838, 19.464], [10.188, 10.335, 21.866], [4.936, 1.099, 19.989], [3.186, 2.358, 21.682], [6.471, 9.016, 17.57], [4.942, 0.95, 22.167], [10.192, 8.862, 23.256], [1.439, 0.947, 22.155], [10.18, 2.362, 21.676], [5.021, 8.923, 19.721], [4.273, 8.073, 15.201], [9.962, 3.982, 18.56], [8.44, 2.32, 23.639], [4.942, 6.198, 22.166], [6.81, 0.972, 18.137], [3.193, 8.861, 23.26], [6.702, 7.614, 21.681], [3.195, 7.607, 21.677], [3.194, 10.332, 21.869], [4.936, 4.759, 23.698], [1.331, 8.776, 19.376], [7.735, 3.653, 16.471], [1.441, 7.565, 23.625], [3.364, 9.063, 17.865], [8.606, 5.11, 17.644], [6.585, 2.412, 19.557], [8.451, 7.57, 23.638], [6.691, 5.086, 21.884], [8.401, 6.573, 20.097], [8.44, 0.954, 22.161], [1.441, 6.193, 22.159], [5.479, 4.974, 18.453], [4.934, 2.316, 23.643], [4.802, 3.756, 19.971], [4.947, 7.566, 23.636], [8.441, 4.764, 23.694], [10.19, 5.08, 21.873], [5.062, 6.452, 19.856], [6.697, 8.863, 23.266], [10.187, 3.61, 23.265], [1.442, 10.007, 23.68], [1.178, 5.258, 18.473], [6.371, 2.081, 16.225], [1.485, 1.183, 20.001], [10.207, 1.089, 13.841], [4.911, 0.802, 16.18], [6.014, 7.513, 16.038], [7.222, 8.388, 14.385], [1.528, 0.131, 14.046], [3.151, 5.278, 16.158], [1.566, 10.408, 17.972], [4.91, 5.616, 16.595], [0.555, 3.645, 14.253], [6.06, 2.986, 14.718], [0.426, 5.343, 14.817], [9.197, 5.43, 15.551], [9.323, 9.381, 15.965], [7.225, 0.57, 13.088], [8.684, 3.268, 13.329], [1.657, 0.741, 15.98], [2.493, 6.27, 14.676], [3.259, 1.645, 15.756], [1.765, 3.662, 19.206], [3.021, 1.156, 14.008]]}, "structure_after_r2SCAN": {"cell_angstrom": [10.5, 10.5, 29.0], "elements": "Si O Si O O O O O O Si O O O O Si Si O Si O Si O O O O Si O Si Si O O Si O O Si Si Si O O O Si O Si O O O Si Si Si Si O O O O O O O O O O O Si Si O O Si O O Si O O O O O O O Hf Hf O O Hf O O O Hf O O Hf O Hf O O Hf O Hf O O Hf Hf O O Hf O O Hf O O O O Hf Hf Hf O O O O O Hf O Hf O O O O O O O O Hf Hf O O O Hf Hf Hf O O O O O O Hf Hf O Ti Ti O O O Lu O Ti Ti Lu O O O Ti O O O O O O Ti O O", "tags": "00010100001101010001111001111001111101100101001000011001000111011110001111212111112121212121211111221211212122221112212222211211122122121222122211111111111111111111111", "positions_angstrom": [[9.522, 5.212, 6.525], [1.116, 10.161, 7.735], [8.882, 2.516, 6.518], [0.813, 8.565, 10.079], [2.77, 6.05, 5.692], [1.806, 8.965, 14.546], [8.828, 3.955, 5.741], [6.67, 3.954, 9.091], [2.35, 8.626, 5.81], [1.227, 9.735, 6.145], [8.192, 6.4, 12.662], [6.36, 6.081, 14.27], [7.623, 1.512, 6.251], [4.411, 8.338, 10.139], [9.323, 7.994, 6.464], [3.232, 4.458, 9.291], [2.025, 3.406, 5.43], [4.542, 7.228, 8.975], [2.175, 1.933, 7.48], [0.882, 10.038, 10.73], [7.148, 10.409, 10.6], [0.636, 2.062, 9.286], [1.285, 10.201, 12.255], [5.944, 7.46, 8.157], [6.15, 8.318, 6.777], [3.402, 8.082, 12.604], [6.926, 7.23, 13.242], [9.978, 7.775, 9.594], [2.192, 0.229, 9.975], [8.635, 5.38, 7.892], [1.447, 2.0, 6.023], [4.972, 10.186, 11.956], [5.984, 2.094, 11.052], [4.65, 8.614, 11.706], [10.172, 2.708, 13.218], [0.411, 3.346, 10.234], [1.71, 0.561, 5.302], [4.18, 3.17, 9.584], [7.3, 4.346, 18.923], [3.375, 7.465, 6.26], [9.518, 6.581, 5.682], [6.293, 0.634, 11.739], [7.717, 8.217, 6.357], [4.156, 5.778, 9.647], [3.365, 7.484, 7.886], [2.111, 4.739, 6.406], [9.631, 7.138, 12.311], [8.258, 4.146, 8.867], [6.875, 0.624, 7.417], [3.033, 4.495, 7.701], [9.944, 7.774, 7.97], [5.414, 3.116, 17.616], [0.385, 2.812, 11.78], [5.924, 9.937, 6.869], [8.842, 2.826, 8.116], [9.865, 0.142, 10.4], [4.935, 7.755, 5.805], [0.576, 4.932, 6.904], [10.242, 9.147, 5.776], [9.956, 6.651, 10.776], [8.455, 10.07, 9.791], [5.712, 2.664, 9.544], [5.98, 1.523, 8.409], [8.556, 8.474, 9.899], [2.997, 7.929, 14.177], [9.428, 4.086, 10.057], [5.943, 7.687, 12.082], [1.67, 0.915, 8.633], [10.326, 1.927, 6.146], [8.086, 10.448, 8.262], [1.768, 4.307, 10.029], [0.216, 6.418, 13.271], [1.255, 5.155, 16.472], [9.41, 8.699, 12.738], [1.444, 4.877, 23.554], [8.585, 10.091, 14.063], [8.45, 6.322, 22.024], [3.258, 3.595, 15.77], [7.743, 0.938, 15.657], [10.11, 7.831, 19.482], [10.07, 0.956, 17.953], [8.59, 9.095, 19.016], [6.692, 2.486, 21.548], [10.281, 2.36, 19.387], [1.438, 2.433, 23.491], [6.981, 6.577, 17.725], [3.193, 3.729, 23.13], [1.363, 6.445, 19.91], [6.694, 3.736, 23.134], [2.947, 6.138, 17.979], [4.947, 10.127, 23.55], [3.308, 2.585, 19.467], [10.191, 7.729, 21.533], [3.226, 7.838, 19.271], [8.448, 1.724, 19.94], [10.17, 6.589, 17.916], [8.415, 10.401, 17.316], [4.945, 10.471, 18.088], [6.697, 10.456, 21.737], [8.45, 10.134, 23.548], [7.547, 4.394, 14.437], [3.197, 5.2, 21.738], [3.258, 1.343, 17.869], [6.8, 7.952, 19.331], [10.194, 10.455, 21.727], [4.935, 1.217, 19.861], [3.192, 2.479, 21.542], [6.485, 9.132, 17.454], [4.948, 1.07, 22.028], [10.197, 8.983, 23.116], [1.445, 1.067, 22.016], [10.186, 2.483, 21.536], [5.035, 9.042, 19.605], [4.265, 8.214, 15.093], [9.955, 4.087, 18.431], [8.446, 2.441, 23.5], [4.948, 6.318, 22.027], [6.804, 1.092, 18.016], [3.199, 8.981, 23.12], [6.708, 7.734, 21.542], [3.201, 7.727, 21.538], [3.199, 10.452, 21.73], [4.941, 4.879, 23.558], [1.332, 8.873, 19.243], [7.707, 3.765, 16.36], [1.447, 7.686, 23.486], [3.38, 9.151, 17.746], [8.597, 5.224, 17.534], [6.586, 2.533, 19.43], [8.457, 7.69, 23.499], [6.696, 5.206, 21.745], [8.407, 6.675, 19.956], [8.445, 1.074, 22.022], [1.446, 6.313, 22.02], [5.47, 5.079, 18.323], [4.94, 2.436, 23.504], [4.797, 3.876, 19.849], [4.952, 7.687, 23.497], [8.446, 4.884, 23.555], [10.196, 5.2, 21.734], [5.061, 6.567, 19.727], [6.702, 8.984, 23.126], [10.193, 3.73, 23.126], [1.448, 10.127, 23.541], [1.164, 5.347, 18.354], [6.38, 2.183, 16.099], [1.49, 1.281, 19.865], [10.196, 1.142, 13.796], [4.92, 0.904, 16.059], [5.996, 7.619, 15.927], [7.216, 8.459, 14.281], [1.527, 0.201, 13.983], [3.153, 5.369, 16.044], [1.582, 10.518, 17.861], [4.896, 5.737, 16.479], [0.548, 3.685, 14.225], [6.064, 3.079, 14.588], [0.408, 5.396, 14.748], [9.186, 5.514, 15.45], [9.299, 9.438, 15.881], [7.216, 0.627, 13.047], [8.689, 3.335, 13.26], [1.663, 0.85, 15.873], [2.505, 6.36, 14.584], [3.274, 1.74, 15.629], [1.746, 3.752, 19.099], [3.026, 1.228, 13.897]]}, "run_times": ["melt and quench of 2 cells with the learned potential PET-MAD, 64 runs (167 atoms): 2,076 to 5,847 s each on 4 vCPUs (AMD EPYC, Intel Xeon).", "r²SCAN relaxation, 128 runs (167 atoms): 122 to 1,165 s each on 16 vCPUs (AMD EPYC, Intel Xeon).", "HSE06 single point, 4 runs (167 atoms): 754 to 1,381 s each on 16 vCPUs (Intel Xeon)."]}